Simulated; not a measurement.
{"formula": "La2Ir3ZnGe4", "space_group": "P-4m2", "property": "relaxed structure and formation energy", "method": {"name": "r²SCAN", "program": "dft", "known_error": "On alloys and other crystals with few anions or none in our tests, it missed measured formation enthalpies by 0.05 eV per atom and volumes by 1.5% on average. Its competing phases and elements may have used any of our builds. Put on one zero, their energies agreed within 0.13 meV per atom in nine of ten, but about one magnetic run in fifty ended in another state."}, "notes": ["A learned potential took the relaxation's first steps, and DFT finished it. No distortion of lower symmetry was looked for, except any that an order of spins or orbitals brings, so the crystal may be unstable against one.", "The values with spin–orbit coupling rest on a further run, with no atom moved. All the others leave it out.", "The hull is built from a list of measured and predicted phases of these elements, in the same method. Most of those were relaxed by a learned potential and then loosely by DFT, which in a few left the potential's cell as it was.", "In our tests the cohesive energies of 22 transition metals missed by 0.4 eV per atom on average, and a compound carries its elements' errors in proportion.", "The states at the Fermi level are averaged over about 0.1 eV.", "A label such as Ir1 counts that element's sites, in the structure's order.", "The formation energy is relative to double hcp La, fcc Ir, hcp Zn and diamond Ge.", "Our list of phases has no other structure of this formula, so none was compared."], "structure": {"cell": {"a": 4.326, "c": 10.166}, "sites": [["La", "2g", 0, 0.5, 0.2559], ["Ir", "1a", 0, 0, 0], ["Ir", "2g", 0, 0.5, 0.6221], ["Zn", "1b", 0.5, 0.5, 0], ["Ge", "1c", 0.5, 0.5, 0.5], ["Ge", "1d", 0, 0, 0.5], ["Ge", "2g", 0, 0.5, 0.864]], "relaxed_in": "r²SCAN", "before_relaxation": {"source": "a calculated one from the Alexandria database", "space_group": "P-4m2", "cell": {"a": 4.348, "c": 10.253}, "sites": [["La", "2g", 0, 0.5, 0.2573], ["Ir", "1a", 0, 0, 0], ["Ir", "2g", 0, 0.5, 0.623], ["Zn", "1b", 0.5, 0.5, 0], ["Ge", "1c", 0.5, 0.5, 0.5], ["Ge", "1d", 0, 0, 0.5], ["Ge", "2g", 0, 0.5, 0.8637]]}}, "values": {"formation_energy_eV_per_atom": -0.758, "energy_above_hull_meV_per_atom": 52, "cohesive_energy_eV_per_atom": 5.38, "band_gap_eV": 0.0, "states_at_fermi_level_per_eV_per_atom": 0.56, "unenhanced_sommerfeld_coefficient_mJ_per_K2_per_mol_of_atoms": 1.32, "density_g_per_cm3": 10.57, "volume_Å3_per_atom": 19.02, "magnetic_order": "none", "formation_energy_with_spin_orbit_eV_per_atom": -0.754, "band_gap_with_spin_orbit_eV": 0.0, "states_at_fermi_level_with_spin_orbit_per_eV_per_atom": 0.59, "dimensions_of_bonding": 3, "is_polar": false, "nearest_neighbours_Å": {"Ir–Ge": 2.46, "Zn–Ge": 2.57, "La–Ge": 3.29}, "neighbours": {"La": "8 Ge at 3.29 Å, 6 Ir (4 at 3.30 and 2 at 3.38 Å) and 2 Zn at 3.38 Å", "Ir1": "4 Ge at 2.57 Å, 4 Zn at 3.06 Å and 4 La at 3.38 Å", "Ir2": "5 Ge (1 at 2.46 and 4 at 2.49 Å) and 4 La at 3.30 Å", "Zn": "4 Ge at 2.57 Å, 4 Ir at 3.06 Å and 4 La at 3.38 Å", "Ge1 and Ge2": "4 Ir at 2.49 Å, 4 Ge at 3.06 Å and 4 La at 3.29 Å", "Ge3": "3 Ir (1 at 2.46 and 2 at 2.57 Å), 2 Zn at 2.57 Å and 4 La at 3.29 Å"}, "shortest_distances_of_other_pairs_Å": {"Ir–Ir": 3.94}, "lowest_mixture_of_other_formulas": [{"formula": "LaIr2Ge2", "space_group": "P4/nmm", "share_of_atoms": 0.5, "formation_energy_eV_per_atom": -0.869, "structure_is_from": "the Materials Project"}, {"formula": "LaIrZnGe2", "space_group": "P4/nmm", "share_of_atoms": 0.5, "formation_energy_eV_per_atom": -0.752, "structure_is_from": "our own calculations"}], "energy_above_that_mixture_meV_per_atom": 52}, "notes_on_the_results": {"notes": ["No lower state came from starting with parallel or opposed spins."]}, "run_times": {"relaxation_and_ground_state": ["The learned potential PET-MAD, first guess at the structure, which DFT may not use (10 atoms): 12 s on 4 vCPUs (AMD EPYC).", "r²SCAN single point, 9 runs (10 atoms): from 10 s (200 k-points, light settings) to 30 s (486 k-points) on 4 vCPUs (AMD EPYC), summing to 2.9 min.", "r²SCAN single point, 3 runs (20 atoms, spin-polarised, light settings): from 20 s (98 k-points) to 26 s (128 k-points) on 16 vCPUs (AMD EPYC), summing to 67 s.", "r²SCAN relaxation (10 atoms, 196 k-points, 5 steps): 32 s on 4 vCPUs (AMD EPYC).", "r²SCAN single point with band energies (10 atoms, 256 k-points, bands at 126 k-points): 14 s on 16 vCPUs (AMD EPYC).", "r²SCAN single point with density of states (10 atoms, 147 k-points, 1,176-point k-mesh for the density of states): 31 s on 4 vCPUs (AMD EPYC).", "r²SCAN+SOC single point with density of states (10 atoms, 147 k-points, 1,176-point k-mesh for the density of states): 42 s on 16 vCPUs (AMD EPYC).", "Together these used 50 vCPU-minutes."]}}